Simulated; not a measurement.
{"formula": "Pd2SnSb", "space_group": "P-6m2", "property": "Mössbauer parameters", "of": {"nucleus": "119Sn"}, "method": {"name": "r²SCAN", "program": "dft", "known_error": "In our tests its isomer shifts missed 27 measured ones by 0.12 mm/s on average, and its splittings were typically a quarter off, and too large for tin(II)."}, "notes": ["The parameters are for atoms at rest. Velocities are for the γ ray of 23.87 keV. The splitting has the sign of eQVzz, for the excited level's tabulated quadrupole moment Q of −132 mb (Stone, IAEA, INDC(NDS)-0833, 2021).", "The isomer shift is against CaSnO₃ or SnO₂, from the density at the nucleus by a straight line that is fitted to the measured shifts of 27 sites. How well it ranks similar crystals hasn't been tested.", "Spin–orbit coupling is left out, which can move the gradients at and beside Sn and Sb. In our tests it moved some heavy elements' by next to nothing, and Bi's in Bi₂Se₃ by over half."], "values": {"sites": {"Sn": {"isomer_shift_mm_per_s": 1.96, "quadrupole_splitting_mm_per_s": -0.58, "Vzz_1e21_V_per_m2": 6.99, "asymmetry": 0, "Vzz_axis": "along c"}}}, "structure": {"cell": {"a": 4.063, "c": 5.679}, "sites": [["Pd", "2g", 0, 0, 0.25], ["Sn", "1c", "1/3", "2/3", 0], ["Sb", "1f", "2/3", "1/3", 0.5]], "relaxed_in": "r²SCAN", "starting_structure": "a calculated one, made by putting other elements into a structure from the Materials Project or the Crystallography Open Database and relaxing it with the learned potential PET-OMat"}, "ground_state": {"method": "r²SCAN", "program": "dft", "energy_above_hull_meV_per_atom": 0, "magnetic_order": "none"}, "notes_on_the_results": {"notes": ["By Löwdin's projections, Sn's valence shell holds 1.50 s and 2.54 p electrons, of which the p orbital along the axis of Vzz holds 0.82 electrons, and the two across it 0.86 each on average. These counts move charge from anions to cations, so they compare only between sites with like neighbours, and to about 0.03 electron. In our tests an imbalance of under 0.2 electron followed the gradient poorly. In a few test crystals an s electron was worth about +3.6 mm/s of shift, and a p electron −0.4."]}, "run_times": {"this_property": ["r²SCAN single point with electric field gradients (4 atoms, 15,680 k-points): 20 s on 16 vCPUs (AMD EPYC).", "r²SCAN single point with electric field gradients (4 atoms, 6,000 k-points): 23 s on 4 vCPUs (AMD EPYC).", "r²SCAN single point (4 atoms, 3,072 k-points): 34 s on 4 vCPUs (AMD EPYC).", "Together these used 9.1 vCPU-minutes."]}}